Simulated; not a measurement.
{"formula": "BaV6O11", "space_group": "Cmcm", "property": "vacancy", "of": {"defect": "O vacancy", "site": ["O", "8f", 0, 0.3262, 0.0765], "charge": 0}, "method": {"name": "r²SCAN+U (U = 1 eV on V) supercell, relaxed in a fixed cell", "program": "dft"}, "notes": ["Those differ slightly, which adds to the error of any difference between the runs, and can by itself fail a check.", "It is in a ferromagnetic supercell of 108 atoms that repeats every 10.1 Å.", "With a U, the energy of elemental O has a shift that is fitted to measured formation enthalpies.", "In the compound the chemical potential of O is at most its element's, and wherever it is lower, the vacancy costs less by as much.", "Only the neutral defect was calculated, though in a crystal with a gap a charged one may cost less.", "An element's sites are numbered in the order in which the structure lists them.", "The remaining notes are on the crystal's structure and ground state.", "In our tests on oxides, the gap in r²SCAN with a U missed measured ones by 0.5 eV on average, and was about as often too wide as too narrow.", "r²SCAN+U can choose the wrong magnetic order, or give one to a crystal that really has none.", "With a U, an order of the d orbitals can distort a crystal far more than it really does."], "values": {"formation_energy_with_its_atom_put_in_its_element_eV": 4.66, "element_as": "O₂'s fitted energy", "change_of_net_moment_muB": 2.0}, "structure": {"cell": {"a": 5.801, "b": 10.159, "c": 13.315}, "sites": [["Ba", "4c", 0, 0.1692, 0.25], ["V", "4a", 0, 0, 0], ["V", "4c", 0, 0.834, 0.25], ["V", "8d", 0.25, 0.25, 0], ["V", "8f", 0, 0.4965, 0.6469], ["O", "4c", 0, 0.6529, 0.25], ["O", "8f", 0, 0.1716, 0.5847], ["O", "8f", 0, 0.3262, 0.0765], ["O", "8g", 0.2212, 0.4279, 0.25], ["O", "16h", 0.2429, 0.0885, 0.0783]], "relaxed_in": "r²SCAN+U (U = 1 eV on V)", "starting_structure": "a calculated one from the Materials Project"}, "ground_state": {"method": "r²SCAN+U", "program": "dft", "energy_above_hull_meV_per_atom": 10, "magnetic_order": "ferromagnetic"}, "notes_on_the_results": {"notes": ["Of the sites that DFT relaxed, the cheapest is O3.", "Relaxing moves the nearest atoms: 3 V by 0.19 to 0.31 Å outwards.", "The crystal's gap in r²SCAN+U is 0.37 eV, and the vacancy leaves 1.0 electrons in it, about 0.1 eV above the valence band.", "Taken as a simple anion's, the vacancy frees two electrons. A U can hold them on single atoms, so relaxations were started with them on chosen atoms, and with none chosen. In the lowest, they go mainly to 2 V at 4.5 Å from the empty site. The moment within those atoms' spheres is 1.4 μB, against 1.1 in the crystal. Every start ended in that state. Other placements may be lower.", "A learned potential (PET-OMat) gave DFT its first guesses. It finds the crystal itself ready to distort, which may be its own error, so it didn't look for other minima, and one may be lower. Also relaxed: O5, 0.05 eV higher (its largest move is O's 0.30 Å); O2, 0.52 eV higher (its largest move is V's 0.36 Å); O4, 0.62 eV higher (its largest move is O's 0.24 Å); O1, 0.76 eV higher.", "The remaining notes are on the crystal's structure and ground state.", "The crystal's relaxation began in space group P6_3/mmc with 36 atoms in the primitive cell, and didn't keep that symmetry."]}, "run_times": {"this_property": ["The learned potential PET-OMat, relaxations of a supercell with a vacancy (107 atoms, 5 defect positions): 87 s on 16 vCPUs (Intel Xeon).", "r²SCAN+U relaxation in a fixed cell, 16 runs (16 k-points, spin-polarised): from 7.3 min (108 atoms, 7 steps) to 45 min (107 atoms, 22 steps) on 16 vCPUs (AMD EPYC), summing to 5.9 h.", "r²SCAN+U single point, 4 runs (spin-polarised): from 21 s (36 atoms, 48 k-points) to 9.4 min (107 atoms, 45 k-points) on 16 vCPUs (AMD EPYC), summing to 19 min.", "r²SCAN+U relaxation in a fixed cell (107 atoms, 16 k-points, spin-polarised, 17 steps): 4.6 h on 16 vCPUs (AMD EPYC).", "Together these used 173 vCPU-hours.", "Its runs, timed or not, include those on the perfect crystal, but not any shared ones behind its element's energy."]}}